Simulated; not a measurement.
{"property": "XPS core-level shifts at a defect", "host": "wurtzite ZnO", "formula": "ZnO", "space_group": "P6_3mc", "defect": "S on a site of O next to Sn on a site of Zn", "symbol": "S_O–Sn_Zn(+2)", "charge": 2, "series": ["Core-level shifts of S in wurtzite ZnO", "Core-level shifts of Sn in wurtzite ZnO", "Core-level shifts of the host's atoms around a guest on a site of O next to Sn on a site of Zn in wurtzite ZnO"], "method": "Every value is calculated by DFT, and not measured, in the plane-wave PAW program VASP 6.6.1. The cell has 140 sites, on a lattice from r²SCAN in our DFT code, with one mean-value k-point, a cutoff of 410 eV, a finer grid for the density than usual and the PAW files O, S_GW, Sn_d and Zn. The start is the lowest state of this charge in an earlier search of many sites, shapes and spins, in r²SCAN and HSE06. Its relaxation is in the meta-GGA r²SCAN, as a closed shell. That state's bonds, charges and core levels are used to choose at most three atoms, within 5.5 Å of the defect. On that structure, r²SCAN, the screened hybrid HSE06 and the GGA PBEsol give each one's binding energy as the difference of two total energies (ΔSCF), without and with a whole core hole. Its electron leaves the cell, the valence electrons relax, and the atoms and the other core electrons are held. The hole has no spin, and there is no spin–orbit coupling. Such an energy holds a constant of the PAW file, so only its shift is given, from a reference in the same supercell. Our own code aligns each cell with the perfect one by its far atoms' core levels, and takes out the potential of a charged defect's images, as Kumagai and Oba's point charges (Phys. Rev. B 89, 195205) in the crystal's calculated static permittivity. Bader charges are from critic2, with the smooth valence density summed in the whole density's basins, so they can differ from all-electron ones. The warm-ups start from neutral atoms' density, which in a charged cell draws a harmless warning from VASP's mixer (BRMIX).", "definitions": "A positive shift is to a higher binding energy. It's that between two peaks of one sample, with one Fermi level, in the limit of few defects. A defect that moves the Fermi level also moves all the peaks together, which isn't counted. A charged defect's own potential is counted, with no screening by free carriers or by a nearby defect of the other sign. The initial-state part is from the Kohn–Sham core level in the ground state, and the screening part is the rest, which is negative where the electrons screen the hole better than at the reference. The final state is the one that an SCF with a closed shell reached, and there are no satellites, widths or intensities. Few atoms lie beside a dilute defect, so a shift doesn't show that its peak could be seen. A small v is a vacancy.", "lab_check": "This method missed its lab check, whose mark was a mean miss of 25%. On 36 shifts of a host's atom with one or two known bonds changed, r²SCAN's mean miss was 0.63 eV, or 56% of the measured shifts' mean size (59% in HSE06 and 52% in PBEsol). Of the 34 that were measured at 0.3 eV or more, it gave 33 the right sign and 1 almost no shift, but it gave the smaller shift of Si–H in silicon the wrong sign. All are lines of O, C, Si, Ge or As, so no metal's line was checked, and none was measured at a lone defect in a bulk crystal. They are of the same bond at a surface, at an interface or in a film, where its strain, screening and charge differ. Our shift was too large in 13 of the 14 where our defect was charged (mostly O–H), and too small in 15 of the 22 where it was neutral. On 6 shifts between two forms of a guest, mostly in heavily doped or implanted samples, r²SCAN's mean miss was 2.55 eV (89%), with every sign right. Most of that miss is from two shifts in SiO₂ between forms of opposite charge, which it made about 2.5 times too large.", "known_error": "In our tests in r²SCAN, a cell about twice as large moved 35 shifts at 16 charged defects by a mean 0.02 eV (1.5% of their mean size) and at most 0.08, and 12 shifts at 6 neutral ones by a mean 0.04 eV (6%) and at most 0.15, at a deep defect in silicon. A cutoff of 600 eV with harder PAW files for the light elements moved 20 shifts by a mean 0.01 eV (0.7%). Like atoms' core levels in the perfect cells differ by up to 0.04 eV, and mostly by under 0.01, so a shift of under 0.1 eV means little. Searching 61 defects again, with three times the random moves, found a lower state at 7 of their 183 stable charges (4%).", "notes": ["In our tests on a few gas molecules, the frozen core of this PAW file for S made S 2p shifts about 6% larger than all-electron ΔSCF's in PySCF."], "lines": [{"line": "S 2p", "atom": "S1", "which": "the defect's own S", "neighbours_in_r²SCAN": "3 Zn at 2.28 to 2.29 Å and 1 Sn at 2.41 Å", "Bader_charge_in_r²SCAN_e": -0.94, "against": "the line of S_O(0) in the same crystal", "shift_eV": {"r²SCAN": 1.33, "HSE06": 1.4, "PBEsol": 1.26}, "agreement_between_methods": "The three methods agree on the sign. They span 0.14 eV, or 11% of their mean size.", "parts_in_r²SCAN_eV": {"initial_state": 1.43, "screening": -0.1}, "alignment_and_images_included_in_r²SCAN_eV": 0.82, "reference_sites_in_r²SCAN": [{"neighbours": "4 Zn at 2.24 to 2.25 Å", "Bader_charge_e": -0.98}]}, {"line": "Sn 3d", "atom": "Sn2", "which": "the defect's own Sn", "neighbours_in_r²SCAN": "4 O at 2.00 to 2.15 Å and 1 S at 2.41 Å", "Bader_charge_in_r²SCAN_e": 2.25, "against": "the line of Sn_Zn(+2) in the same crystal", "shift_eV": {"r²SCAN": -0.48, "HSE06": -0.6, "PBEsol": -0.42}, "agreement_between_methods": "The three methods agree on the sign. They span 0.18 eV, or 36% of their mean size.", "parts_in_r²SCAN_eV": {"initial_state": -0.41, "screening": -0.07}, "alignment_and_images_included_in_r²SCAN_eV": 0.03, "reference_sites_in_r²SCAN": [{"neighbours": "4 O at 1.97 to 1.99 Å", "Bader_charge_e": 2.32}]}, {"line": "O 1s", "atom": "O5", "which": "the O whose bonds the defect changes most, or one of several such, which is on or near a site of its own, 2.0 Å from the nearest part of the defect", "neighbours_in_r²SCAN": "1 Sn at 2.01 Å and 3 Zn at 2.03 to 2.07 Å", "Bader_charge_in_r²SCAN_e": -1.27, "against": "the line of O in the perfect crystal", "shift_eV": {"r²SCAN": 1.31, "HSE06": 1.4, "PBEsol": 1.21}, "agreement_between_methods": "The three methods agree on the sign. They span 0.19 eV, or 15% of their mean size.", "parts_in_r²SCAN_eV": {"initial_state": 1.41, "screening": -0.1}, "alignment_and_images_included_in_r²SCAN_eV": 0.88, "reference_sites_in_r²SCAN": [{"neighbours": "4 Zn at 1.97 to 1.98 Å", "Bader_charge_e": -1.27}]}], "structure_in_r²SCAN": {"shape": "One S lies on a 4-fold site of O, with 3 Zn at 2.28 to 2.29 Å and 1 Sn at 2.41 Å. One Sn lies 0.53 Å from a 4-fold site of Zn, with 4 O at 2.00 to 2.15 Å and 1 S at 2.41 Å. Those two atoms are 2.41 Å apart. Of the host's other atoms, these have drawn apart: O–Zn from 1.98 to 2.83 Å.", "largest_force_eV_per_Å": 0.03, "triplet_above_the_closed_shell_at_this_structure_and_k_point_eV": 2.0, "nearest_and_most_shifted_atoms": {"columns": "atom, x, y and z (Å from the defect's middle), Bader charge (e), and initial-state shift (eV; O 1s, S 2p, Sn 3d and Zn 2p) from its own site in the perfect crystal, or for one of the defect's own atoms from its reference", "rows": ["S1 0.000 -0.002 1.205 -0.94 +1.43", "Sn2 0.001 0.003 -1.205 +2.25 -0.41", "O3 1.727 1.007 -1.375 -1.27 +1.40", "O4 -1.728 1.004 -1.375 -1.27 +1.41", "O5 0.000 -1.995 -1.385 -1.27 +1.41", "O6 0.000 0.008 -3.354 -1.30 +1.32", "Zn7 -1.843 1.077 2.017 +1.21 +1.22", "Zn8 1.844 1.075 2.017 +1.21 +1.21", "Zn9 0.002 -2.139 2.015 +1.21 +1.21", "Zn10 1.747 1.021 -3.441 +1.27 +1.08", "Zn11 -1.749 1.020 -3.441 +1.27 +1.09", "Zn12 -0.001 -2.011 -3.454 +1.27 +1.09", "Zn13 0.003 0.000 4.508 +1.29 +0.57", "O14 -3.307 0.004 1.310 -1.26 +0.68", "O15 3.306 0.003 1.310 -1.26 +0.68", "O16 -1.652 -2.881 1.306 -1.26 +0.67", "Zn17 -0.003 0.010 -6.179 +1.24 +1.49"]}, "references": {"S_O(0)": "One S lies on a 4-fold site of O, with 4 Zn at 2.24 to 2.25 Å.", "Sn_Zn(+2)": "One Sn lies on a 4-fold site of Zn, with 4 O at 1.97 to 1.99 Å."}, "primitive_cell_Å": ["3.2354 0.0000 0.0000", "-1.6177 2.8020 0.0000", "0.0000 0.0000 5.2115"], "supercell_matrix": [[2, 4, -1], [1, -3, -1], [-4, -3, -1]], "nearest_image_Å": 12.4}, "run_times": ["r²SCAN relaxation in VASP, with core levels and a triplet's single point, 3 runs (140 atoms): 583 to 1,095 s each on 16 vCPUs (AMD EPYC).", "r²SCAN relaxation of the perfect cell in VASP, with core levels (140 atoms): 606 s on 16 vCPUs (AMD EPYC).", "r²SCAN single point in VASP, and its Bader charges in critic2, 4 runs (140 atoms): 429 to 575 s each on 16 vCPUs (AMD EPYC).", "r²SCAN single points without a core hole and with each, in VASP, from a semilocal warm-up, 4 runs (140 atoms): 648 to 1,183 s each on 16 vCPUs (AMD EPYC, Intel Xeon).", "HSE06 single point without a core hole, in VASP, from a semilocal warm-up, 4 runs (140 atoms): 999 to 2,011 s each on 16 vCPUs (AMD EPYC, Intel Xeon).", "HSE06 single point with a core hole, in VASP, from a semilocal warm-up, 6 runs (140 atoms): 1,333 to 1,996 s each on 16 vCPUs (AMD EPYC, Intel Xeon).", "PBEsol single points without a core hole and with each, in VASP, from a semilocal warm-up, 4 runs (140 atoms): 402 to 823 s each on 16 vCPUs (AMD EPYC).", "PBEsol single point without a core hole, in VASP, from a semilocal warm-up (140 atoms): 241 s on 16 vCPUs (AMD EPYC)."]}